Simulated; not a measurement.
{"formula": "Tm10S19", "space_group": "P4_2/n", "property": "electric field gradients and quadrupole couplings", "method": {"name": "r²SCAN", "program": "our DFT code", "known_error": "In our tests on 74 crystals, 83 quadrupole couplings of various elements lay typically 10% from the measured ones, and within 25% four times in five, though small ones can be far off."}, "notes": ["The gradients are for atoms at rest. Vzz is the tensor's principal value of largest size. A coupling is the size of eQVzz/h, for the isotope's tabulated quadrupole moment Q (Stone, IAEA, INDC(NDS)-0833, 2021). A site's number counts its element's sites in the structure's order.", "Any hyperfine field from the 4f moments of Tm is left out.", "The remaining notes are on the crystal's structure and ground state.", "Tm is calculated as trivalent, with its 4f electrons held in the core, so their moment and levels are left out. Its PAW file is pslibrary's, regenerated with an added f projector that was set by agreement with VASP.", "Tm's empty 4f level may really lie below the conduction band, and narrow the gap."], "values": {"sites": {"Tm1": {"Vzz_1e21_V_per_m2": null}, "Tm2": {"Vzz_1e21_V_per_m2": null}, "Tm3": {"Vzz_1e21_V_per_m2": null}, "S1": {"Vzz_1e21_V_per_m2": -1.67, "asymmetry": 0.0, "Vzz_axis": "along c", "isotope": "33S", "quadrupole_coupling_size_MHz": 2.81, "highest_NQR_line_MHz": 1.4}, "S2": {"Vzz_1e21_V_per_m2": -2.79, "asymmetry": 0.2, "Vzz_axis": "along c (towards a neighbouring Tm)", "isotope": "33S", "quadrupole_coupling_size_MHz": 4.68, "highest_NQR_line_MHz": 2.36}, "S3": {"Vzz_1e21_V_per_m2": 25.4, "asymmetry": 0.29, "Vzz_axis": "at right angles to c (towards a neighbouring S)", "isotope": "33S", "quadrupole_coupling_size_MHz": 42.5, "highest_NQR_line_MHz": 21.6}, "S4": {"Vzz_1e21_V_per_m2": -3.55, "asymmetry": 0.18, "Vzz_axis": "towards a neighbouring Tm", "isotope": "33S", "quadrupole_coupling_size_MHz": 5.95, "highest_NQR_line_MHz": 2.99}, "S5": {"Vzz_1e21_V_per_m2": -2.85, "asymmetry": 0.24, "Vzz_axis": "towards a neighbouring Tm", "isotope": "33S", "quadrupole_coupling_size_MHz": 4.78, "highest_NQR_line_MHz": 2.42}, "S6": {"Vzz_1e21_V_per_m2": 20.1, "asymmetry": 0.13, "Vzz_axis": "at right angles to c (towards a neighbouring S)", "isotope": "33S", "quadrupole_coupling_size_MHz": 33.7, "highest_NQR_line_MHz": 16.9}}}, "structure": {"origin_choice": 2, "cell": {"a": 8.528, "c": 15.543}, "sites": [["Tm", "4e", 0.75, 0.25, 0.1157], ["Tm", "8g", 0.0412, 0.1516, 0.3786], ["Tm", "8g", 0.0539, 0.1453, 0.8957], ["S", "2a", 0.25, 0.25, 0.25], ["S", "4e", 0.75, 0.25, 0.4357], ["S", "8g", 0.0289, 0.6918, 0.2502], ["S", "8g", 0.0482, 0.1516, 0.0715], ["S", "8g", 0.0539, 0.1492, 0.5617], ["S", "8g", 0.0701, 0.6162, 0.7502]], "relaxed_in": "r²SCAN", "starting_structure": "a calculated one from the Materials Project"}, "ground_state": {"method": "r²SCAN", "program": "our DFT code", "energy_above_hull_meV_per_atom": 27, "magnetic_order_without_4f_moments": "none"}, "notes_on_the_results": {"notes": ["In 10²¹ V/m², Vzz comes out as +4.36 (asymmetry 0.51) at Tm1, −8.53 (asymmetry 0.55) at Tm2 and +8.37 (asymmetry 0.57) at Tm3. That isn't given as a value, since the 4f electrons are frozen as a round shell, which leaves out their own gradient.", "By Löwdin's projections, S3's p orbital along the axis of Vzz holds 1.06 electrons, and the two across it 1.67 each on average; S4's p orbital along the axis of Vzz holds 1.63 electrons, and the two across it 1.57 each on average; S6's p orbital along the axis of Vzz holds 1.13 electrons, and the two across it 1.62 each on average. These counts move charge from anions to cations, so they compare only between sites with like neighbours, and to about 0.03 electron. In our tests such counts followed large changes of a gradient, but not always those of about 10%.", "The remaining notes are on the crystal's structure and ground state.", "At its size, the gap in r²SCAN is typically 20 to 40% too narrow, by our tests, and can be under half the real one."]}, "run_times": {"this_property": ["Our DFT code, r²SCAN single point with electric field gradients (58 atoms, 36 k-points): 12 s on 16 vCPUs (AMD EPYC).", "Our DFT code, r²SCAN single point (58 atoms, 36 k-points): 67 s on 16 vCPUs (Intel Xeon).", "Together these used 21 vCPU-minutes."]}}